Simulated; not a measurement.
{"formula": "Sm4GaSbS9", "space_group": "Aea2", "property": "the gap in a hybrid made for molecules, with unscreened exchange at long range", "method": {"name": "a long-range corrected hybrid, starting from the crystal as relaxed in r²SCAN", "program": "dft", "settings": {"hybrid": "LC-wPBE"}, "run_in": "LC-ωPBE", "as_run": ["The DFT code calculated the crystal as relaxed in r²SCAN, with no atom moved, in LC-ωPBE, which has no exact exchange at short range and 100% at long range, on PBE."], "in_general": "CAM-B3LYP (Yanai et al., 2004) and LC-ωPBE (Vydrov and Scuseria, 2006) lack a crystal's screening. Spin–orbit coupling and zero-point motion are left out. Allowing for those, in our tests CAM-B3LYP's gaps were 1 to 3 eV too wide in semiconductors and main-group oxides, and LC-ωPBE's 4 to 5, reaching 5 and 7 with partly filled d shells. CAM-B3LYP was within about 1 eV in alkali halides and alkaline-earth fluorides. The DFT code gives the levels and the moments. Our own scripts find the band edges, taking levels between the k-mesh's points from a like hybrid of shorter range.", "caveats": ["The 4f electrons of Sm are held in the core, so these bands lack their levels, some of which may really lie inside a gap.", "Our PAW files hold the 4f electrons of Sm in the core, as those of a trivalent ion, so its 4f moments and levels are left out unless a method treats that shell by name."]}, "notes": ["The DFT code calculated the crystal as relaxed in r²SCAN, with no atom moved, in LC-ωPBE, which has no exact exchange at short range and 100% at long range, on PBE.", "The 4f electrons of Sm are held in the core, so these bands lack their levels, some of which may really lie inside a gap."], "structure": {"cell": {"a": 13.695, "b": 14.084, "c": 14.335}, "sites": [["Sm", "8b", 0.1, 0.1726, 0], ["Sm", "8b", 0.1042, 0.1105, 0.45], ["Sm", "8b", 0.1836, 0.1663, 0.7178], ["Sm", "8b", 0.1864, 0.391, 0.4904], ["Ga", "8b", 0.0917, 0.3956, 0.2271], ["Sb", "8b", 0.1137, 0.4218, 0.7636], ["S", "4a", 0, 0, 0.0067], ["S", "4a", 0, 0, 0.6375], ["S", "8b", 0.0081, 0.1922, 0.8203], ["S", "8b", 0.0692, 0.2533, 0.5752], ["S", "8b", 0.0806, 0.0927, 0.2533], ["S", "8b", 0.1001, 0.4094, 0.9342], ["S", "8b", 0.1883, 0.303, 0.1328], ["S", "8b", 0.1986, 0.4863, 0.3133], ["S", "8b", 0.2454, 0.2332, 0.3853], ["S", "8b", 0.2473, 0.0581, 0.0702]], "relaxed_in": "r²SCAN", "starting_structure": "a measured one from the Crystallography Open Database"}, "values": {"band_gap_by_LC-ωPBE_in_eV": 7.89}, "notes_on_the_results": {"notes": ["Band gap (LC-ωPBE): 7.89 eV, indirect, from a point near k = (0.33, 0, 0) to Γ. At their nearest, the two edges' k-points lie 0.15 Å⁻¹ apart. The least direct gap is 7.92 eV, at a point near k = (0.33, 0, 0). r²SCAN's own gap is 2.57 eV, from a point near k = (0.33, 0, 0) to the zone-boundary point k = (0, 0, 1), and its least direct gap is 2.61 eV. Here k is in the reciprocal axes of the conventional cell."]}, "run_times": {"this_calculation": ["LC-ωPBE single point (60 atoms, 4 k-points): 17 min on 32 vCPUs (Intel Xeon).", "The DFT code, double-range-separated hybrid single point with band energies (60 atoms, 4 k-points, bands at 4 k-points): 29 min on 32 vCPUs (Intel Xeon).", "Together these used 25 vCPU-hours."]}}